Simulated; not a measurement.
{"fragment": "OH", "formula": "HO", "covered_by": "Si*, 12 in the cell, or 12.3 a nm²", "face": "CsCl-type RuSi(110)", "about": "Part of a network of reactions for the thermal atomic layer deposition of RuSi on itself. The slab was cut from the crystal at rev-vdW-DF2's lattice (a = 2.931 Å), and is 6.3 Å thick, with its lowest 50% of atoms held and Ru and Si outermost. In rev-vdW-DF2 it had the lowest surface energy of 8 endings of 5 low-index faces that aren't polar, each in its smallest cell, at chemical potentials midway between those of the film's equilibria with its two neighbouring solids. In rev-vdW-DF2's tests of this slab with Cl, CO and an adatom, a finer k-mesh than the energies' moved an energy of adsorption by up to 0.03 eV (1.5%), a wider cell (where the site was the same) by 0.02 eV (1.1%), and more held layers by 0.04 eV (2.2%), where the percentages are of those energies' mean size. The film is taken to be this form of the crystal, though it may grow in another, or be amorphous.", "method": "Plane-wave PAW DFT in our DFT code. rev-vdW-DF2 made the structures and vibrations, from starts that learned potentials proposed, and r²SCAN+rVV10, optB88-vdW and RPBE are single points on those structures. optB88-vdW is close kin to rev-vdW-DF2, so their agreement shows little. RPBE has no dispersion, so it binds large fragments too weakly, to the slab and to each other. A star marks what is adsorbed. Energies are electronic, with no zero-point energy unless they say so. PET-MAD ran with D3 dispersion. The slab is Ru32Si32, with its lowest 32 atoms held, in a cell of 0.97 nm² by 25 Å, with a dipole correction. Its k-mesh is 2×2 shifted for structures and 3×3 for energies, which are extrapolated from a Gaussian smearing of 0.2 eV. Each energy had a search for lower electronic states. rev-vdW-DF2's also tested for a magnet, and the other methods have spin only where it found one. In a bond or a structure the slab's atoms are marked (s) and the layer's (l), and z is from the slab's highest atom under the layer alone. Atoms count as bonded within 1.22 times the sum of their covalent radii plus 0.1 Å, and hollows of different stacking aren't told apart. Wavenumbers are with the slab held still, so by the reduced mass the stretch of a bond to one of its atoms is too low, by up to about half where that atom is much the lighter. The layer is held still too, so the stretch of a heavy atom's bond to one of its light atoms can be several times too low. The layer serves as the surface. Its atoms stay near their places in the lowest arrangement found in which all touch the slab, and none of the slab's moves by over about 1.8 Å. Each energy is taken against that layer alone. Whatever the equation names is added to the whole layer. Whether such a layer would form, or last at a process's temperature, isn't tested here.", "the_layer_alone_in_rev-vdW-DF2": {"copies_by_their_bonds": {"Si to 1 Ru and 1 Si": 8, "Si to 2 Ru and 1 Si": 3, "Si to 1 Ru": 1}, "contacts_of_bonding_length_between_copies": {"Si–Si": 17}}, "known_errors": ["Against 9 binding energies of H, O and small molecules on Ru, Rh and Ir, derived from measurements, the mean absolute error was 0.33 eV (29% of the mean size) in rev-vdW-DF2, 0.49 (43%) in r²SCAN+rVV10, 0.33 (29%) in optB88-vdW and 0.29 (25%) in RPBE. In rev-vdW-DF2, all of them were too strong. RPBE's error is mostly that of NH₃ and two alkanes, which it binds too weakly or not at all. In rev-vdW-DF2, 7 differences between them of over 0.2 eV (0.61 on average) were 25% off, and 100% had the right sign. So rev-vdW-DF2 missed our pass mark (0.2 eV and 25%, with differences under 50% off and 85% right in sign). Trends between faces are barely tested. No measured case had a halogen, a precursor or a large ligand, or was on Mo or a compound.", "That check is of clean faces. Among spectators only two values were checked, water's binding among O on Ru and CO's barrier to burning among O on Rh (with 0.44 of a layer, against the measured 0.5), and the mean absolute error was 0.18 eV (20% of the mean size) in rev-vdW-DF2, 0.33 (37%) in r²SCAN+rVV10, 0.18 (21%) in optB88-vdW and 0.27 (30%) in RPBE. These are too few for a pass.", "A lower arrangement may exist. A fragment that is no step's reactant has seldom had such a start.", "Of 161 random states and tops on covered faces, a search twice as long from another seed found one lower by over 0.1 eV for 29 (18%), by 1.12 eV at most, and only a higher one for 25. It found one for 1 of the 2 that had none.", "In 14 random cases with no spin in the narrower cells, VASP's r²SCAN+rVV10 gave the saddles' heights over their two ends within 0.008 eV of this program's on average (1.0% of their mean size), and 0.04 eV at worst."], "search": "The learned potential PET-MAD relaxed 32 starts, and then 16 changes to the lowest. Another learned potential relaxed the lowest again, with more starts. DFT relaxed 5 of the proposed structures.", "reaction": "H2O(g) → OH* + 0.5 H2(g)", "its_energy_eV": {"covered": {"rev-vdW-DF2": -0.92, "r²SCAN+rVV10": -1.1, "optB88-vdW": -0.96, "RPBE": -0.5, "range": "0.60 eV, 69% of their mean size (0.18 eV without RPBE)", "signs": "agree"}, "clean": {"rev-vdW-DF2": -0.4, "r²SCAN+rVV10": -0.41, "optB88-vdW": -0.59, "RPBE": -0.14}}, "rise_from_the_clean_face_eV": {"rev-vdW-DF2": -0.51, "r²SCAN+rVV10": -0.69, "optB88-vdW": -0.37, "RPBE": -0.36, "range": "0.33 eV, 68% of their mean size (0.32 eV without RPBE)", "signs": "agree"}, "in_rev-vdW-DF2": {"bonded": "O to 2 Si", "bonded_on_the_clean_face": "O to 1 Si", "bonds_to_the_slab_Å": {"O1–Si(l)": [1.85, 1.92]}, "own_bonds_Å": {"O1–H2": 0.98}, "bader_charge_e": -0.87, "bader_charges_e": {"O1": -1.44, "H2": 0.58}, "work_function_eV": {"the_layer_alone": 4.5, "with_it": 3.95}, "wavenumbers_cm-1": "159 291 338 455 960 3574", "structure_Å": "O1 0.00 0.00 3.08; H2 -0.21 0.47 3.91; Si(l) 1.44 0.72 2.16; Si(l) -1.53 -0.40 2.00"}, "run_times": ["a search for a fragment's layers with the learned potential PET-MAD (84 atoms): 1,604 s on 16 vCPUs (AMD EPYC).", "anneals by molecular dynamics, and relaxations with a learned potential, and not DFT (76 atoms): 107 s on one shared H100.", "relaxations with a learned potential, and not DFT, 2 runs (76 to 78 atoms): 1 to 5 s each on one shared H100.", "rev-vdW-DF2 relaxation of a slab in our DFT code, 10 runs (76 to 78 atoms): 33 to 104 s each on 16 vCPUs (AMD EPYC, Intel Xeon).", "rev-vdW-DF2 single point on a slab in our DFT code, with a search for lower electronic states, 5 runs (76 to 78 atoms): 64 to 539 s each on 16 vCPUs (AMD EPYC, Intel Xeon).", "a search for a fragment's poses with the learned potential PET-MAD (78 atoms): 209 s on 16 vCPUs (Intel Xeon).", "r²SCAN+rVV10 single point on a slab in our DFT code, with a search for lower electronic states, 2 runs (76 to 78 atoms): 102 to 120 s each on 16 vCPUs (AMD EPYC).", "optB88-vdW single point on a slab in our DFT code, with a search for lower electronic states, 2 runs (76 to 78 atoms): 27 to 41 s each on 16 vCPUs (AMD EPYC).", "RPBE single point on a slab in our DFT code, with a search for lower electronic states, 2 runs (76 to 78 atoms): 23 to 57 s each on 16 vCPUs (AMD EPYC, Intel Xeon).", "rev-vdW-DF2 force constants of an adsorbate by finite differences in our DFT code (78 atoms): 147 s on 16 vCPUs (AMD EPYC)."]}